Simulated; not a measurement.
{"formula": "C20H18I4N4O2", "space_group": "P-1", "property": "refractive index and optical absorption", "method": {"name": "r²SCAN+rVV10 by independent particles, moved to HSE06's gap, without excitons, local fields, phonons or spin–orbit coupling", "program": "dft", "known_error": "In our tests on 54 crystals with direct gaps over 1.2 eV, it missed the refractive index measured below the gap by 3% on average, while Abbe numbers were about a quarter too high, and absorption near the edge was often only half the measured."}, "notes": ["Local fields would lower the index and the absorption most for light polarised perpendicular to its chains. If p, d or f levels of I form a band edge, spin–orbit coupling mixes them, which can shrink the spread between polarisations.", "Coordinates of k are in the reciprocal axes of the conventional cell."], "caution": "Some of these results are doubtful; see the notes after them.", "structure": {"cell": {"a": 4.926, "b": 8.123, "c": 15.869, "alpha": 95.06, "beta": 97.19, "gamma": 98.76}, "sites": [["C", "2i", 0.0396, 0.0618, 0.4682], ["C", "2i", 0.0505, 0.451, 0.7645], ["C", "2i", 0.1329, 0.8638, 0.7257], ["C", "2i", 0.1359, 0.7709, 0.638], ["C", "2i", 0.2329, 0.5659, 0.2556], ["C", "2i", 0.3041, 0.4651, 0.7773], ["C", "2i", 0.4083, 0.0342, 0.857], ["C", "2i", 0.3202, 0.8891, 0.0993], ["C", "2i", 0.4215, 0.9438, 0.769], ["C", "2i", 0.4116, 0.5124, 0.203], ["H", "2i", 0.0008, 0.0408, 0.2817], ["H", "2i", 0.0604, 0.3133, 0.3828], ["H", "2i", 0.0395, 0.776, 0.7665], ["H", "2i", 0.2797, 0.1324, 0.8515], ["H", "2i", 0.3117, 0.9469, 0.8977], ["H", "2i", 0.3034, 0.6967, 0.6396], ["H", "2i", 0.3682, 0.9247, 0.5594], ["H", "2i", 0.519, 0.0327, 0.7294], ["H", "2i", 0.4479, 0.1528, 0.2235], ["O", "2i", 0.2847, 0.108, 0.4591], ["N", "2i", 0.1014, 0.8279, 0.0664], ["N", "2i", 0.1746, 0.8859, 0.5739], ["I", "2i", 0.2369, 0.3776, 0.0834], ["I", "2i", 0.4028, 0.682, 0.38]], "relaxed_in": "r²SCAN+rVV10", "starting_structure": "a measured one from the Crystallography Open Database"}, "values": {"refractive_index_at_long_wavelengths": 2.7, "electronic_permittivity": 8.89, "refractive_index_at_589_nm": 1.34, "refractive_index_at_589_nm_by_polarisation": {"at 14° from a": 0.23, "at 24° from b": 1.66, "at 35° from c": 2.13}, "birefringence_at_long_wavelengths": 2.837, "birefringence_at_589_nm": 1.904, "abbe_number": null, "onset_of_direct_absorption_at_1_per_μm_eV": 0.83, "onset_above_band_gap_eV": 0.0, "onset_of_direct_absorption_at_10_per_μm_eV": 0.85, "direct_absorption_at_589_nm_per_μm": 9.6, "efficiency_of_an_ideal_solar_cell_0.5_μm_thick_by_direct_absorption_percent": 26.4}, "ground_state": {"method": "r²SCAN+rVV10", "program": "dft", "energy_above_hull_meV_per_atom": 386, "magnetic_order": "none"}, "notes_on_the_results": {"notes": ["Every transition is moved up by 0.41 eV, which makes the least direct gap 0.83 eV, as in HSE06. That is also its band gap.", "The transition across r²SCAN+rVV10's least direct gap, at the zone-boundary point k = (0, 0.5, 0), is allowed: its Kane energy 2|p|²/m is 3.45 eV, as a mean over polarisations.", "Some polarisation reaches 1 per μm at 0.83 eV, and at 4.05 eV all of them do, a spread of 3.22 eV. The first polarisation lies at 6° from a and the last at 18° from b, 86° apart.", "Up to 8 eV, the mean ε₂, smoothed, has peaks of 18 at 1.0 eV, 0.73 at 2.7 eV, 1.7 at 4.2 eV and 3.7 at 5.6 eV.", "Light of 589 nm lies above the direct gap, so the index there is the real part of a complex one, which we haven't tested and which can change fast with the wavelength. The mean index rises by 0.3865 from 656 to 486 nm, for an Abbe number of 0.9, which doesn't count, since the crystal absorbs at or near those wavelengths.", "The mean indices, the absorption, its onsets and the efficiency are from n and k averaged over the three principal polarisations, whose permittivities are the eigenvalues of the complex tensor. The electronic permittivity is the mean of those eigenvalues in the static limit, and so needn't be the mean index squared. At 589 nm the three polarisations have indices of 0.23, 1.66 and 2.13, and coefficients 4πk/λ of 28, 0.03 and 0.56 per μm. The onsets that are given for single polarisations are for linear ones, which needn't be these. Where the polarisations differ much, a real film or powder can be far from their mean, depending on its grains' size and orientation. For the first polarisation, ε₁ is negative, and a flat face would reflect 72% of the light, so the coefficient says how fast light dies away inside the crystal, and not how much of a beam is absorbed. Strong transitions at lower photon energies push at least one polarisation's ε₁ near or below zero there. Local fields and those transitions' lifetimes would move and weaken that resonance, so the values at this wavelength are only rough.", "Sunlight (AM1.5G) offers 52.9 mA/cm² above the band gap of 0.83 eV, of which a film 500 nm thick on a mirror, with no reflection at its front, absorbs 52.8. With only the radiative loss of a perfect absorber with that gap, a film's efficiency would be 26.4%.", "The onsets share the error of HSE06's gap. In our tests on 27 semiconductors to which it gave under 1 eV, HSE06 missed the measured gap by 0.2 eV on average.", "The remaining notes are on the crystal's structure and ground state.", "Its volume ends 7% smaller and its cell's b ends 7% shorter than in the measured structure from which it began. The calculation leaves out thermal and zero-point expansion.", "In r²SCAN+rVV10, a gap as narrow as this crystal's is often half the real one, or less."]}, "run_times": {"this_property": ["HSE06 single point with band energies (48 atoms, 20 k-points, bands at 3 k-points): 49 s on 32 vCPUs (AMD EPYC).", "r²SCAN+rVV10 single point with independent-particle optics, 2 runs (48 atoms, 56 k-points): 39 s (1 k-point for the optics, 55 empty bands) and 98 min (136 empty bands) on 16 vCPUs (AMD EPYC).", "Together these used 27 vCPU-hours."]}}